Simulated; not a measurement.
{"formula": "NdPS", "space_group": "Pnma", "property": "point defect", "of": {"defect": "N on S's site", "site": ["S", "4c", 0.0124, 0.25, 0.3175]}, "method": {"name": "HSE06 supercell at one k-point, with the atoms held where r²SCAN left them after a search in PBEsol, and corrected for its size", "program": "VASP 6.6.1, with our DFT code for the band gap and the permittivities, and pydefect 0.10.1 for the correction"}, "notes": ["Charges from +1 to −1 were calculated, in a supercell of 96 atoms whose images lie 11.2 Å apart. There, at one mean-value k-point, away from Γ, VASP relaxed eleven defect structures with PBEsol, and then, with r²SCAN, the best at each charge that the defect held. A relaxation stops, often at its first step in the second functional, once it is predicted to gain under 4 meV more in the first or 8 meV in the second, and that gain is counted. One that runs out of steps may have up to 50 meV left. The size correction (after Kumagai and Oba) uses a static permittivity of 15.6 to 17.6 by axis. Of two sites it is on the one that is lowest at a charge of −1, by 0.09 eV in PBEsol. Its other charges were started only there, and on another site its levels may differ.", "Only the nearest neighbours are listed, so longer bonds may be left out.", "The remaining notes are on the crystal's structure and ground state.", "Nd is calculated as trivalent, with its 4f electrons held in the core, so their moment and levels are left out. Its PAW file is pslibrary's, regenerated with an added f projector that was set by agreement with VASP."], "caution": "Some of these results are doubtful; see the notes after them.", "values": {"host_band_gap_eV": 0.76, "stable_charges": [0, -1], "transition_levels": [{"charges": "0/-1", "above_valence_band_eV": null, "below_conduction_band_eV": null}]}, "structure": {"cell": {"a": 5.586, "b": 5.517, "c": 17.196}, "sites": [["Nd", "4c", 0.0164, 0.25, 0.148], ["Nd", "4c", 0.483, 0.25, 0.8626], ["P", "8d", 0.1949, 0.5451, 0.9972], ["S", "4c", 0.0124, 0.25, 0.3175], ["S", "4c", 0.4844, 0.25, 0.6894]], "relaxed_in": "r²SCAN", "starting_structure": "a calculated one from the Materials Project"}, "ground_state": {"method": "r²SCAN", "program": "our DFT code", "energy_above_hull_meV_per_atom": 0, "magnetic_order_without_4f_moments": "none"}, "notes_on_the_results": {"notes": ["VASP then ran HSE06 on two of the defect's structures and on the perfect cell, with the atoms held. Those are the states that were stable in r²SCAN or might become so, and the hybrid hasn't tested any other charge. The valence-band top is the perfect cell's highest level, moved by r²SCAN's step from its k-point to the true top, and the gap of 0.8 eV is HSE06's by our DFT code. The 4f electrons of Nd are held in the core, so any band edge, level or trapping that they would bring is left out.", "A carrier is widely spread in the hybrid. In so small a cell its exchange with itself and the size correction then make its level too deep, so that isn't settled. In our tests such acceptors came out 0.15 to 0.35 eV deeper than measured.", "As the Fermi level rises through the gap, the defect's charge goes from 0 to −1. (0/−1) isn't settled, and came out 0.37 eV above the valence-band top and 0.39 eV below the conduction-band bottom. No positive state was found to be stable in the gap.", "Counting from the valence-band top, the study from r²SCAN's energies, in the same gap, has (0/−1) not settled.", "At a charge of −1, it has 5 Nd at 2.33 to 2.85 Å, where S had 5 Nd at 2.83 to 2.91 Å. At a charge of 0, with one unpaired electron and 35% of the atoms' spin on two P, it has 5 Nd at 2.29 to 2.91 Å, where S had 5 Nd at 2.83 to 2.91 Å.", "At a charge of 0 a carrier has a wide orbital, which in so small a cell gains up to 0.06 eV too much by exchange with itself, so it may be bound that much less. At a charge of 0 the structure wasn't relaxed in the hybrid, and may spread the hole too far in so polar a crystal, so its level may be deeper.", "The remaining notes are on the crystal's structure and ground state.", "Learned potentials relaxed some other structures of this formula and put them higher, and DFT didn't calculate them, so one may still be lower.", "In r²SCAN, a gap as narrow as this crystal's is often half the real one, or less."], "on_the_method": {"known_error": "Only two deep acceptors' levels were checked, which were 0.06 and 0.13 eV deeper than measured."}}, "run_times": {"this_property": ["Our DFT code, r²SCAN single point (24 atoms, 18 k-points): 12 s on 4 vCPUs (AMD EPYC).", "Our DFT code, HSE06 single point with band energies (24 atoms, 36 k-points, bands at 5 k-points): 7.1 min on 32 vCPUs (AMD EPYC).", "Our DFT code, r²SCAN single point with band energies (24 atoms, 36 k-points, bands at 4 k-points): 25 s on 4 vCPUs (AMD EPYC).", "Our DFT code, r²SCAN DFPT Γ-point phonons, permittivity and Born charges with their ground state (24 atoms, 50 k-points, 6×6×6 k-mesh for the field's response in a reduced basis): 22 min on 16 vCPUs (AMD EPYC).", "pydefect, finite-size charge corrections, 36 runs: 2 to 5 s each on 4 vCPUs (AMD EPYC), summing to 1.8 min.", "Its runs, timed or not, include those on the perfect crystal, and the semilocal search for the defect's structures."]}}